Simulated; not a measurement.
{"formula": "La6Ir2Pt", "space_group": "P-31m", "property": "Bader charges", "method": {"name": "r²SCAN, with Bader's analysis of the density", "program": "our DFT code", "known_error": "In our tests on over 100 crystals, our DFT code's and VASP's mean charges of an element differed by 0.01 e in the median, and by about 0.3 e at most, in perchlorates, where our DFT code's match a calculation with all the electrons."}, "notes": ["A Bader charge is not an oxidation state: in a salt it's usually smaller, and in an alloy it also counts how the atoms share the space.", "Our own script averages the atoms' charges, and gives any maximum of the density on a bond between two like atoms of a non-metal or metalloid to those atoms.", "Electrons between the atoms, as in an electride, count as an atom's unless the density has a maximum there.", "The values leave out spin–orbit coupling."], "values": {"mean_charges_e": {"La": 1.09, "Ir": -2.19, "Pt": -2.14}, "mean_basin_volumes_Å3": {"La": 31.8, "Ir": 36.6, "Pt": 40.9}}, "structure": {"cell": {"a": 7.18, "c": 6.828}, "sites": [["La", "6k", 0.3329, 0, 0.2339], ["Ir", "2c", "1/3", "2/3", 0], ["Pt", "1b", 0, 0, 0.5]], "relaxed_in": "r²SCAN", "starting_structure": "a calculated one from the Alexandria database"}, "ground_state": {"method": "r²SCAN", "program": "our DFT code", "energy_above_hull_meV_per_atom": 34, "magnetic_order": "none"}, "run_times": {"this_property": ["Our DFT code, r²SCAN single point with Bader charges (9 atoms, 392 k-points): 23 s on 4 vCPUs (AMD EPYC)."]}}